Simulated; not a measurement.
{"material": "amorphous Ba₀.₆Al₀.₄O₁.₂ on InGaAs₂", "family": "amorphous insulators on silicon, germanium and other cubic channels", "design": {"channel": "InGaAs2", "host": "Ba", "guest": "Al", "share": 0.4, "nitrogen": 0}, "what": "one cell of amorphous Ba₀.₆Al₀.₄O₁.₂", "formula": "Al18Ba27O54", "method": "Quenched from the melt with the learned potential PET-MAD, which also gave the vibrations, and relaxed with its cell in r²SCAN (our DFT code). The gap with vibrations is from one snapshot, so its difference from the gap at rest is noisy. A gap is at Γ. It passes over one filled level for every 20 anions, and up to as many empty ones that are spread over fewer than ten atoms. Our DFT code is version 0.2.0, and VASP is version 6.6.1, in our patched build r10. PET-MAD gives forces in two ways, as the gradient of its energy and by a quicker direct prediction, which needn't agree with it. This cell was quenched with the gradient, and the glasses in the method's own check against measurements with the direct forces. The optical permittivity is from r²SCAN in VASP.", "check_against_measurements": {"summary": "This method failed its check, against internal photoemission from one group on 12 channels and photoemission from seven groups on silicon. Between channels, a change in the insulator's conduction edge over the channel's valence edge was 0.68 eV off (root mean square), where 0.5 was allowed and predicting no change gives 0.70. A change of insulator was 0.69 eV off for electrons, against 0.64, and 0.87 for holes, against 0.92. Without silica, both were about twice as far off as predicting no change. Against internal photoemission, the conduction edges of insulators other than silica lay 0.5 eV too low on silicon, on average, and 0.5 eV too high on germanium. Barriers for holes were 0.7 eV too high on average, and Al₂O₃'s and HfO₂'s on silicon 0.9 to 2.3 eV too high. Nine of the alloy channels weren't compared, SiGe among them. The channel's gap, which the barrier for electrons subtracts, is unchecked, as are the density, the permittivity and the bonds.", "properties": {}}, "caveats": ["By our own rule, a cell is partly crystallised if its cations' strongest Bragg peak is over half a perfect crystal's. Glassy ones have 0.15 to 0.4 of it, and some lie between.", "The hybrid's gaps of these glasses can miss those of real films by about 2 eV either way. Silica's is 9.9 eV against a measured 8.9 (Afanas'ev and Stesmans, 2000)."], "quench_ps": 13.8, "partly_crystallised": false, "density_g_cm3": 4.59, "optical_permittivity_zz": 3.141, "gap_ev": {"r2scan": 3.196, "hse06": 4.099, "dielectric_dependent_pbe0": 5.399, "dielectric_dependent_pbe0_with_vibrations": 5.263}, "cations": {"Al": {"anions_around": 4.0, "median_bond_angstrom": 1.768}, "Ba": {"anions_around": 5.556, "median_bond_angstrom": 2.726}}, "largest_force_left_ev_angstrom": 0.041, "structure_from_learned_potential": {"lattice_angstrom": [[12.289, 0.0, 0.0], [0.0, 12.289, 0.0], [0.0, 0.0, 12.289]], "sites_fractional": [["O", 0.3873, 0.6764, 0.9018], ["Al", 0.9051, 0.886, 0.9787], ["Al", 0.0045, 0.9895, 0.5341], ["O", 0.7985, 0.7974, 0.9387], ["O", 0.9714, 0.8329, 0.0942], ["Ba", 0.2721, 0.028, 0.6058], ["O", 0.6827, 0.6552, 0.517], ["Al", 0.4423, 0.8079, 0.5951], ["Ba", 0.2113, 0.2337, 0.0402], ["O", 0.8969, 0.6168, 0.5607], ["Ba", 0.8601, 0.7144, 0.383], ["O", 0.0134, 0.1627, 0.097], ["Ba", 0.8885, 0.6216, 0.0273], ["O", 0.4234, 0.3122, 0.6376], ["O", 0.9514, 0.5131, 0.8328], ["Al", 0.1737, 0.3633, 0.3649], ["O", 0.1689, 0.2613, 0.2639], ["O", 0.6013, 0.1208, 0.8289], ["Ba", 0.4059, 0.4818, 0.2092], ["O", 0.1228, 0.9341, 0.4714], ["Ba", 0.6916, 0.4759, 0.2322], ["Al", 0.5021, 0.6578, 0.8169], ["O", 0.5072, 0.568, 0.3872], ["O", 0.6983, 0.1391, 0.5085], ["Ba", 0.9395, 0.7824, 0.6875], ["O", 0.5195, 0.0135, 0.171], ["O", 0.011, 0.126, 0.4877], ["O", 0.3039, 0.4358, 0.0301], ["Ba", 0.6632, 0.1553, 0.3038], ["Ba", 0.1668, 0.8821, 0.0347], ["Al", 0.384, 0.7165, 0.0389], ["Ba", 0.529, 0.1431, 0.617], ["O", 0.4806, 0.6625, 0.1251], ["O", 0.6656, 0.7397, 0.3057], ["O", 0.3041, 0.8195, 0.5561], ["O", 0.0685, 0.3458, 0.4658], ["O", 0.261, 0.465, 0.6279], ["Al", 0.7194, 0.7748, 0.8179], ["O", 0.0793, 0.5043, 0.039], ["O", 0.7719, 0.4558, 0.0502], ["O", 0.036, 0.9898, 0.6741], ["Ba", 0.5359, 0.4876, 0.5942], ["Al", 0.9472, 0.1322, 0.9777], ["O", 0.1088, 0.3366, 0.8687], ["Ba", 0.6857, 0.9139, 0.5324], ["Ba", 0.0793, 0.0767, 0.2814], ["Al", 0.0143, 0.2472, 0.8121], ["O", 0.0556, 0.1138, 0.8699], ["Ba", 0.0483, 0.4996, 0.6295], ["Ba", 0.3749, 0.1935, 0.3025], ["O", 0.2076, 0.7521, 0.363], ["Al", 0.1739, 0.8017, 0.4915], ["O", 0.7427, 0.8836, 0.7288], ["O", 0.4071, 0.0627, 0.4453], ["Ba", 0.0944, 0.6502, 0.2275], ["Ba", 0.574, 0.1919, 0.0222], ["O", 0.7939, 0.3061, 0.3024], ["O", 0.8576, 0.0224, 0.978], ["O", 0.1864, 0.4942, 0.3113], ["O", 0.1839, 0.5531, 0.8653], ["Ba", 0.9445, 0.3673, 0.1727], ["Al", 0.0733, 0.234, 0.5585], ["O", 0.7366, 0.453, 0.6237], ["Ba", 0.3525, 0.4199, 0.8189], ["O", 0.3038, 0.3508, 0.4318], ["Al", 0.2979, 0.3357, 0.575], ["O", 0.389, 0.8637, 0.0503], ["Ba", 0.8306, 0.3016, 0.5041], ["Al", 0.2175, 0.5461, 0.0077], ["Ba", 0.303, 0.5874, 0.4624], ["Al", 0.7688, 0.5928, 0.6144], ["Al", 0.3932, 0.0031, 0.1025], ["Al", 0.5882, 0.6827, 0.4115], ["O", 0.5878, 0.7606, 0.8691], ["O", 0.8929, 0.2381, 0.8928], ["O", 0.7597, 0.6562, 0.7456], ["Ba", 0.6218, 0.8092, 0.1173], ["Al", 0.0674, 0.4709, 0.8959], ["O", 0.2209, 0.942, 0.8173], ["O", 0.8925, 0.907, 0.5083], ["Ba", 0.7871, 0.0782, 0.7713], ["O", 0.5096, 0.788, 0.4709], ["O", 0.5379, 0.5207, 0.8052], ["O", 0.2473, 0.6723, 0.0709], ["O", 0.5357, 0.3029, 0.2097], ["Al", 0.086, 0.9856, 0.8061], ["Ba", 0.2393, 0.73, 0.7585], ["O", 0.0108, 0.8854, 0.8776], ["O", 0.2072, 0.2271, 0.6035], ["O", 0.4784, 0.9325, 0.6518], ["Ba", 0.3787, 0.8882, 0.3364], ["O", 0.9892, 0.2644, 0.6732], ["O", 0.448, 0.6955, 0.6847], ["Ba", 0.4737, 0.9516, 0.8525], ["Ba", 0.7501, 0.4404, 0.8445], ["O", 0.1164, 0.7087, 0.5823], ["O", 0.3891, 0.1058, 0.0032], ["O", 0.272, 0.0174, 0.1819], ["O", 0.898, 0.5741, 0.2365]]}, "structure_after_r2scan": {"lattice_angstrom": [[12.916, -0.342, 0.138], [-0.342, 11.822, 0.056], [0.138, 0.056, 11.993]], "sites_fractional": [["O", 0.3885, 0.6678, 0.9157], ["Al", 0.9042, 0.872, 0.9852], ["Al", 0.0075, 0.9813, 0.5366], ["O", 0.8003, 0.7782, 0.9423], ["O", 0.9652, 0.8194, 0.1037], ["Ba", 0.2931, 0.0458, 0.6292], ["O", 0.6849, 0.6444, 0.5102], ["Al", 0.4509, 0.8192, 0.5994], ["Ba", 0.2055, 0.2413, 0.05], ["O", 0.8905, 0.5918, 0.5544], ["Ba", 0.8544, 0.7042, 0.3703], ["O", 0.0166, 0.1465, 0.1063], ["Ba", 0.8858, 0.6075, 0.0339], ["O", 0.4003, 0.2878, 0.6398], ["O", 0.9574, 0.5131, 0.8316], ["Al", 0.1773, 0.3645, 0.3621], ["O", 0.1733, 0.2566, 0.2637], ["O", 0.6319, 0.1536, 0.8216], ["Ba", 0.3989, 0.5049, 0.2065], ["O", 0.137, 0.9487, 0.4988], ["Ba", 0.6785, 0.4616, 0.2412], ["Al", 0.4969, 0.6492, 0.8278], ["O", 0.504, 0.5677, 0.3911], ["O", 0.7198, 0.1171, 0.515], ["Ba", 0.944, 0.7583, 0.6923], ["O", 0.5119, 0.006, 0.1462], ["O", 0.003, 0.1205, 0.4824], ["O", 0.2905, 0.4477, 0.0376], ["Ba", 0.6401, 0.1232, 0.3008], ["Ba", 0.1584, 0.896, 0.0318], ["Al", 0.3685, 0.743, 0.0384], ["Ba", 0.5518, 0.1573, 0.6103], ["O", 0.4476, 0.7172, 0.1499], ["O", 0.6667, 0.7402, 0.2995], ["O", 0.3192, 0.8283, 0.556], ["O", 0.0718, 0.3482, 0.4629], ["O", 0.2631, 0.4647, 0.6297], ["Al", 0.7197, 0.7581, 0.8234], ["O", 0.0764, 0.5069, 0.0425], ["O", 0.7529, 0.4317, 0.0449], ["O", 0.9982, 0.9858, 0.6817], ["Ba", 0.5286, 0.4785, 0.6018], ["Al", 0.9512, 0.1223, 0.9853], ["O", 0.1123, 0.3432, 0.864], ["Ba", 0.7099, 0.9042, 0.5353], ["Ba", 0.0895, 0.062, 0.2874], ["Al", 0.0182, 0.248, 0.8155], ["O", 0.0504, 0.1106, 0.872], ["Ba", 0.0581, 0.5019, 0.6236], ["Ba", 0.3777, 0.2046, 0.2933], ["O", 0.2122, 0.7682, 0.3654], ["Al", 0.1876, 0.8139, 0.5005], ["O", 0.7293, 0.8838, 0.7443], ["O", 0.471, 0.0817, 0.4161], ["Ba", 0.092, 0.6474, 0.2386], ["Ba", 0.5556, 0.2683, 0.9947], ["O", 0.77, 0.2899, 0.2968], ["O", 0.8599, 0.01, 0.9817], ["O", 0.2002, 0.5025, 0.3111], ["O", 0.1812, 0.5651, 0.8654], ["Ba", 0.9163, 0.3448, 0.1597], ["Al", 0.0652, 0.2304, 0.5569], ["O", 0.7183, 0.4311, 0.618], ["Ba", 0.3312, 0.4126, 0.8233], ["O", 0.2989, 0.3505, 0.4308], ["Al", 0.2882, 0.3301, 0.5758], ["O", 0.3681, 0.8896, 0.0058], ["Ba", 0.835, 0.2952, 0.49], ["Al", 0.2105, 0.5577, 0.0109], ["Ba", 0.3105, 0.5973, 0.4665], ["Al", 0.7634, 0.5748, 0.606], ["Al", 0.39, 0.0205, 0.0815], ["Al", 0.5905, 0.6835, 0.4126], ["O", 0.5949, 0.7405, 0.8843], ["O", 0.9071, 0.2419, 0.9093], ["O", 0.7573, 0.6431, 0.7397], ["Ba", 0.6219, 0.8134, 0.1106], ["Al", 0.0682, 0.4774, 0.8963], ["O", 0.1985, 0.9501, 0.7995], ["O", 0.9122, 0.8813, 0.4946], ["Ba", 0.8061, 0.0838, 0.7662], ["O", 0.523, 0.7941, 0.4767], ["O", 0.5178, 0.5052, 0.8123], ["O", 0.236, 0.6923, 0.0703], ["O", 0.5222, 0.3267, 0.1976], ["Al", 0.0695, 0.981, 0.8012], ["Ba", 0.255, 0.7443, 0.7674], ["O", 0.0064, 0.8716, 0.8826], ["O", 0.1902, 0.2216, 0.6048], ["O", 0.4809, 0.9489, 0.6629], ["Ba", 0.3963, 0.8854, 0.3216], ["O", 0.9842, 0.2621, 0.6756], ["O", 0.4545, 0.7027, 0.694], ["Ba", 0.535, 0.9606, 0.8578], ["Ba", 0.7711, 0.4117, 0.8347], ["O", 0.1281, 0.7131, 0.5936], ["O", 0.3897, 0.1439, 0.9987], ["O", 0.28, 0.0235, 0.1763], ["O", 0.8988, 0.5506, 0.2373]]}, "run_times": ["r²SCAN and HSE06 on the channel's crystal in our DFT code (8 atoms): 279 s on 16 vCPUs (AMD EPYC).", "melt and quench of the insulator on the channel with PET-MAD, 10 runs (243 atoms): 943 to 1,547 s each on 16 vCPUs (AMD EPYC).", "r²SCAN relaxation of the stack in our DFT code, 10 runs (243 atoms): 413 to 947 s each on 16 vCPUs (AMD EPYC, Intel Xeon).", "melt, quench and vibrations of the glass with PET-MAD, on its energy's gradient, 6 runs (99 atoms): 3,302 to 3,413 s each on 4 vCPUs (AMD EPYC).", "r²SCAN relaxation of the glass in our DFT code, 6 runs (99 atoms): 122 to 548 s each on 16 vCPUs (AMD EPYC).", "levels of the glass in our DFT code, once with HSE06 and twice with dielectric-dependent PBE0, 6 runs (99 atoms): 200 to 406 s each on 16 vCPUs (AMD EPYC)."]}